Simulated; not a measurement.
{"formula": "Ca2LaS3", "space_group": "Immm", "property": "relaxed structure and formation energy", "method": {"name": "r²SCAN", "program": "dft", "known_error": "On compounds other than oxides and halides in our tests, it missed measured formation enthalpies by 0.06 eV per atom and volumes by 1.6% on average. Its competing phases and elements may have used any of our builds. Put on one zero, their energies agreed within 0.13 meV per atom in nine of ten, but about one magnetic run in fifty ended in another state."}, "notes": ["A learned potential took the relaxation's first steps, and DFT finished it. No distortion of lower symmetry was looked for, except any that an order of spins or orbitals brings, so the crystal may be unstable against one.", "The hull is built from a list of measured and predicted phases of these elements, in the same method. Most of those were relaxed by a learned potential and then loosely by DFT, which in a few left the potential's cell as it was.", "The states at the Fermi level are averaged over about 0.1 eV.", "A label such as S1 counts that element's sites, in the structure's order.", "The formation energy is relative to fcc Ca, double hcp La and orthorhombic S₈.", "Our list of phases has no other structure of this formula, so none was compared."], "values": {"formation_energy_eV_per_atom": -2.394, "energy_above_hull_meV_per_atom": 58, "cohesive_energy_eV_per_atom": 5.22, "band_gap_eV": 0.0, "states_at_fermi_level_per_eV_per_atom": 0.32, "unenhanced_sommerfeld_coefficient_mJ_per_K2_per_mol_of_atoms": 0.75, "density_g_per_cm3": 3.65, "volume_Å3_per_atom": 23.93, "magnetic_order": "none", "dimensions_of_bonding": 3, "is_polar": false, "nearest_neighbours_Å": {"Ca–S": 2.83, "La–S": 2.89}, "neighbours": {"Ca": "6 S (2 at 2.83, 2 at 2.88 and 2 at 2.89 Å) [CaS₆ octahedron]", "La": "6 S (2 at 2.89 and 4 at 2.93 Å) [LaS₆ octahedron]", "S1": "4 Ca at 2.88 Å and 2 La at 2.89 Å", "S2": "4 Ca (2 at 2.83 and 2 at 2.89 Å) and 2 La at 2.93 Å"}, "lowest_mixture_of_other_formulas": [{"formula": "CaS", "space_group": "Fm-3m", "share_of_atoms": 0.667, "formation_energy_eV_per_atom": -2.461, "structure_is_from": "the Materials Project"}, {"formula": "LaS", "space_group": "Fm-3m", "share_of_atoms": 0.333, "formation_energy_eV_per_atom": -2.435, "structure_is_from": "the Materials Project"}], "energy_above_that_mixture_meV_per_atom": 58}, "structure": {"cell": {"a": 4.054, "b": 5.774, "c": 12.266}, "sites": [["Ca", "4i", 0, 0, 0.3329], ["La", "2a", 0, 0, 0], ["S", "2d", 0.5, 0, 0.5], ["S", "4j", 0.5, 0, 0.1725]], "relaxed_in": "r²SCAN", "before_relaxation": {"source": "a calculated one from the Alexandria database", "space_group": "Immm", "cell": {"a": 4.065, "b": 5.787, "c": 12.257}, "sites": [["Ca", "4i", 0, 0, 0.3329], ["La", "2a", 0, 0, 0], ["S", "2d", 0.5, 0, 0.5], ["S", "4j", 0.5, 0, 0.1716]]}}, "notes_on_the_results": {"notes": ["Through its 6 S, Ca shares edges with 7 Ca and 5 La, and corners with 4 Ca (Ca–S–Ca 177 to 180°) and 2 La. Through its 6 S, La shares edges with 10 Ca and 2 La, and corners with 4 Ca and 2 La (La–S–La 180°).", "No lower state came from starting with parallel or opposed spins."]}, "run_times": {"relaxation_and_ground_state": ["The learned potential PET-MAD, first guess at the structure, which DFT may not use (6 atoms): 12 s on 4 vCPUs (AMD EPYC).", "r²SCAN single point, 9 runs: from 6 s (6 atoms, 240 k-points, light settings) to 26 s (12 atoms, 120 k-points, spin-polarised, light settings) on 4 vCPUs (Intel Xeon), summing to 1.9 min.", "r²SCAN single point, 3 runs (12 atoms, spin-polarised, light settings): from 6 s to 8 s (both of those: 120 k-points) on 16 vCPUs (AMD EPYC), summing to 22 s.", "r²SCAN relaxation (6 atoms, 243 k-points, 4 steps): 23 s on 4 vCPUs (Intel Xeon).", "r²SCAN single point with band energies (6 atoms, 320 k-points, bands at 249 k-points): 10 s on 16 vCPUs (AMD EPYC).", "Together these used 19 vCPU-minutes."]}}